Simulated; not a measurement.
{"property": "core-level binding energies and their shifts (XPS)", "surface": "bare Mo(110)", "species": "What this step leaves on the surface.", "step": "Ligand's decomposition on a metal, on bare Mo(110): first NH₂ is adsorbed alone; and in this step it breaks at its N–H bond", "equation": "NH₂* → NH* + H*", "notation": "A star marks what is bound to the surface.", "molecules": ["NH₃, ammonia"], "structure_from": "r²SCAN+rVV10 in our DFT code relaxed it, after a search with a learned potential. In that functional the step's energy is -1.05 eV, where a negative one is downhill. That doesn't show that the step occurs, and the product may have lower forms.", "series": ["Core levels after a step on several surfaces: first NH₂ is adsorbed alone; and in this step it breaks at its N–H bond, changing the surface"], "slab": "The slab was cut from the bulk crystal, with 4 atomic layers. The lowest 2 are held at the bulk's places. Here its cell has 64 Mo, N and 2 H in all, on 1.12 nm², which makes 0.89 of the added species per nm².", "definition": "A binding energy is the energy that takes one electron out of that atom's core shell, with the other electrons relaxed and the nuclei held, as in the main line of an X-ray photoelectron spectrum (XPS). It counts from the Fermi level. For a shift from a gas, the clean face's work function is added. A shift is this line less the other, so that a positive one is a higher binding energy. Its initial-state part is the change in the depth of the shell's Kohn–Sham level without a hole, and its final-state part is the rest, which is negative where the hole is better screened. Satellites, multiplets and vibrations are left out.", "method": "Plane-wave PAW DFT in VASP 6.6.1, in r²SCAN, RPBE and PBEsol, all on that one structure, with a cutoff of 450 eV, real-space projectors, Gaussian smearing of 0.15 eV, a Γ-centred 3×3 mesh, and the Coulomb kernel cut off across the vacuum. The PAW files are Mo_sv, N_GW and H. Each energy is the difference of two self-consistent total energies, with and without the hole (ΔSCF). The hole is spherical and has no spin, and the rest of the core is frozen. The runs have no spin. The electron goes to the Fermi level. Our own classical correction, for a charge and its mirror image with the calculated dipole, takes out the repulsion of the hole's periodic images. Charges are Bader's, from critic2, and count the hole's own. They're only a rough guide to a shift, since a hole makes its atom's basin swell, and the border between two atoms of one element moves easily. So a species' gain of Bader electrons overstates what the hole draws from the slab, most of all where its atom is bonded to the surface. A bond here is a distance within about 0.4 Å of the sum of two covalent radii.", "scale": "The calculation gives only differences, so each functional is made to match one measured line of each element, which no shift depends on: N 1s at 405.52 eV in NH3 gas (as given by Jana and Herbert, 2023); Mo 3d5/2 at 227.9 eV from the Fermi level in molybdenum (as given by the X-Ray Data Booklet).", "known_errors": "Our lab check was on faces of metals, clean and with atoms or small molecules. r²SCAN missed 19 measured shifts of the substrate's own top atoms by 0.07 eV on average, or 20% of their mean size (RPBE by 0.06 eV and PBEsol by 0.06 eV), and by 0.1 at most, and had the right sign in 15 of the 15 of 0.2 eV or more. It missed 34 binding energies by 0.20 eV on average, or 0.05% (RPBE by 0.26 eV and PBEsol by 0.27 eV), and by 0.7 at most. In a change of those from one species or surface to another it missed by 0.29 eV, or 23% of the changes' mean size. That met our own marks. On the molecules by which we chose the PAW files, r²SCAN's shifts differed on average from those of all-electron PySCF, whose whole core relaxes, by 0.04 eV for N (1%; 8 molecules; 0.02 eV in the final-state part alone) and 0.17 eV for Mo (3%; 4 molecules; 0.04 eV in the final-state part alone). In tests on Al, Cu or Ru, a line moved by 0.02 eV on average and 0.07 at most with the holes twice as far apart, at the same coverage (6 holes, in PBEsol); by 0.01 eV on average and 0.02 at most with a finer k-mesh (6 holes, in PBEsol); by 0.04 eV on average and 0.14 at most with a cutoff of 600 eV and exact projectors (6 holes, in r²SCAN). At the top of a tall species the holes' distance moved one by 0.11 eV. No thicker slab of a metal was tested. No shift of a surface species from a free molecule was checked against measurements, and such a one also has the error of the face's vacuum level. The lines are for this coverage, and include the field of the species in the other cells. In three PBEsol tests outside metals, a quarter of the coverage moved a line by 0.14 to 0.37 eV, or 14 to 27% of the species' change to the vacuum level. A line also depends on its structure: bonds 0.02 Å shorter moved one molecule's Hf 4f by 0.22 eV.", "substrate": {"about": "Its own lines are of a hole in a supercell of 64 atoms of the bulk crystal, at the slab's calculated lattice. The scales' crystals have lattices of their own, so even a pure metal's line can differ a little from the one that sets its scale.", "binding_energy_eV": {"Mo 3d5/2": {"r²SCAN": 227.9, "RPBE": 227.9, "PBEsol": 227.9}}, "clean_face's_work_function_eV": {"r²SCAN": 4.63, "RPBE": 4.45, "PBEsol": 4.74}, "work_function_with_the_species_in_r²SCAN_eV": 4.38}, "lines": [{"line": "N 1s", "atom": "N1", "which_is": "N in NH, bonded to H, and to 3 Mo of the surface", "atoms_like_it_with_itself": 1, "bond_lengths_ang": {"H": [1.02], "surface Mo": [2.08, 2.08, 2.11]}, "height_over_the_clean_face's_outermost_heavy_atom_ang": 1.3, "binding_energy_eV": {"r²SCAN": 397.25, "RPBE": 397.33, "PBEsol": 397.48}, "shifts": [{"from": "free NH3's N bonded to 3 H", "eV": {"r²SCAN": -3.63, "RPBE": -3.75, "PBEsol": -3.3}, "initial-state_part_in_r²SCAN_eV": 1.53, "final-state_part_in_r²SCAN_eV": -5.16}], "in_r²SCAN": {"bader_charge_without_and_with_the_hole_e": [-1.42, -1.33], "species'_gain_of_bader_electrons_with_the_hole": 0.7, "correction_for_the_hole's_images_already_included_eV": 0.0}}, {"line": "Mo 3d5/2", "atom": "Mo2", "which_is": "surface Mo bonded to 10 Mo, and to N of the species", "atoms_like_it_with_itself": 3, "bond_lengths_ang": {"Mo": "2.67 to 3.18", "species N": [2.08]}, "height_over_the_clean_face's_outermost_heavy_atom_ang": 0.1, "binding_energy_eV": {"r²SCAN": 227.91, "RPBE": 227.88, "PBEsol": 227.88}, "shifts": [{"from": "the substrate's own line", "eV": {"r²SCAN": 0.02, "RPBE": -0.02, "PBEsol": -0.02}, "initial-state_part_in_r²SCAN_eV": 0.14, "final-state_part_in_r²SCAN_eV": -0.12}], "in_r²SCAN": {"bader_charge_without_and_with_the_hole_e": [0.27, -0.17], "range_of_the_like_atoms'_initial-state_shifts_from_this_one_eV": [-0.15, 0.0], "correction_for_the_hole's_images_already_included_eV": 0.0}}, {"line": "Mo 3d5/2", "atom": "Mo3", "which_is": "surface Mo bonded to H and 10 Mo", "atoms_like_it_with_itself": 3, "bond_lengths_ang": {"H": [2.04], "Mo": "2.67 to 3.14"}, "height_over_the_clean_face's_outermost_heavy_atom_ang": 0.0, "binding_energy_eV": {"r²SCAN": 227.73, "RPBE": 227.71, "PBEsol": 227.72}, "shifts": [{"from": "the substrate's own line", "eV": {"r²SCAN": -0.16, "RPBE": -0.18, "PBEsol": -0.18}, "initial-state_part_in_r²SCAN_eV": -0.02, "final-state_part_in_r²SCAN_eV": -0.14}], "in_r²SCAN": {"bader_charge_without_and_with_the_hole_e": [0.08, -0.35], "correction_for_the_hole's_images_already_included_eV": 0.0}}], "agreement_of_the_functionals": {"shifts_whose_sign_they_agree_on": 2, "shifts_whose_sign_they_disagree_on": 0, "other_shifts_within_0.1_eV_of_zero_in_one_or_more": 1, "their_mean_span": "0.17 eV, or 13% of the shifts' mean size"}, "clean_face's_top_atoms'_binding_energies_in_r²SCAN_eV": ["Mo bonded to 10 Mo, 0.0 Å deep: 227.71", "Mo bonded to 14 Mo, 2.1 Å deep: 228.03"], "structure": {"about": "In Å, with z along the outward normal. The atoms with lines are numbered, and the rest of the species and the slab's nearest atoms follow.", "cell_ang": [[10.891, 0.0, 0.0], [-3.63, 10.268, 0.0], [0.0, 0.0, 19.0]], "atoms": ["N1 0.00 0.00 0.00", "Mo2 -0.45 -1.63 -1.22", "Mo3 -5.89 -1.61 -1.26", "H 0.06 -0.04 1.02", "H -7.32 -2.53 -0.13", "Mo 1.38 0.97 -1.22", "Mo -1.41 1.00 -1.22", "Mo -6.81 -2.88 -3.41", "Mo 0.43 -4.14 -1.28", "Mo -4.99 -0.32 -3.42", "Mo -8.58 -1.63 -1.26", "Mo 0.44 -0.31 -3.40", "Mo -3.19 -1.61 -1.29", "Mo -1.37 -2.90 -3.44", "Mo -6.84 0.97 -1.28", "Mo -4.95 -4.20 -1.29", "Mo -4.09 -2.89 -3.41", "Mo 1.35 -2.88 -3.40", "Mo -7.72 -0.31 -3.40", "Mo -2.25 -4.17 -1.28", "Mo -2.27 -0.33 -3.40", "Mo -4.07 0.95 -1.29", "Mo -7.71 -4.18 -1.26"]}, "run_times": ["the ground state of a slab in VASP, in PBEsol and then RPBE and then r²SCAN (67 atoms): 2,329 s on 16 vCPUs (AMD EPYC).", "a core hole of a slab in VASP, in PBEsol and then RPBE and then r²SCAN, 3 runs (67 atoms): 2,377 to 2,918 s each on 16 vCPUs (AMD EPYC, Intel Xeon)."]}